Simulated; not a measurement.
{"formula": "KBaAu3H6", "space_group": "R3", "property": "band gap", "method": {"name": "HSE06, without phonons or spin–orbit coupling, but for the values that name the coupling", "program": "dft", "known_error": "In our tests on 150 semiconductors to which it gave 1 to 4 eV, HSE06 missed the measured gap by 0.3 eV on average, and was up to about 1 eV too narrow in ionic ones."}, "notes": ["HSE06's band edges were sought on its k-mesh, at points where the ground state's bands lie at or near their edges, and where its own levels pointed to a narrower gap. So a place that symmetry doesn't fix is usually taken from those bands, and is only rough.", "The change that spin–orbit coupling makes to the gap is from HSE06 made self-consistent with it.", "In our tests on 16 gaps under 4 eV, HSE06 with the coupling was 0.2 eV narrower than measured on average, and it can be 1 eV narrower in an ionic crystal.", "Coordinates of k are in the reciprocal axes of the conventional cell."], "structure": {"cell": {"a": 7.718, "c": 14.364}, "sites": [["K", "3a", 0, 0, 0], ["Ba", "3a", 0, 0, 0.4482], ["Au", "9b", 0.0691, 0.521, 0.9032], ["H", "9b", 0.0145, 0.2881, 0.3316], ["H", "9b", 0.0281, 0.7616, 0.1411]], "relaxed_in": "r²SCAN", "starting_structure": "a calculated one from the Alexandria database"}, "values": {"band_gap_eV": 3.18, "gap_type": "indirect, but nearly direct", "valence_top_at": "near k = (0, 0, 0.89)", "conduction_bottom_at": "zone-boundary point k = (0, 0, 1.5)", "least_direct_gap_eV": 3.19, "least_direct_gap_at": "near k = (0, 0, 1.44)", "band_gap_with_spin_orbit_eV": 2.96, "gap_type_with_spin_orbit": "direct, or nearly so", "least_direct_gap_with_spin_orbit_eV": 2.96}, "ground_state": {"method": "r²SCAN", "program": "dft", "energy_above_hull_meV_per_atom": 74, "band_gap_eV": 2.79, "band_gap_with_spin_orbit_eV": 2.56, "magnetic_order": "none"}, "notes_on_the_results": {"notes": ["At their nearest, the two edges' k-points lie 0.27 Å⁻¹ apart."]}, "run_times": {"this_property": ["HSE06 single point with band energies, 2 runs (11 atoms): 22 s (50 k-points, bands at 4 k-points) and 23 s (3×3×3 k-mesh, bands at 3 k-points) on 16 vCPUs.", "HSE06+SOC single point with band energies (11 atoms, 3×3×3 k-mesh, bands at 3 k-points): 3.4 min on 16 vCPUs (Intel Xeon).", "Together these used 66 vCPU-minutes."]}}